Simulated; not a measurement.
{"what": "The passage of one Si atom through monolayer h-BN with a four-atom hole (one N and its three neighbours).", "series": ["Non-metal atoms through monolayer h-BN with a four-atom hole (one N and its three neighbours) (the atom changes)", "Si atoms through openings in monolayer h-BN (the opening changes)"], "method": "Plane-wave PAW DFT in VASP 6.6.1, with Gaussian smearing of 0.01 eV, and a correction of the energy for the cell's dipole. Structures, and every value that names no other method, are from r²SCAN+rVV10 on Γ alone, at its own lattice constant. Structures, paths and vibrations are on quicker settings (450 eV, coarser grids and softer datasets), and the values under energies are single points at 500 eV. At each minimum and top the next lower total moment was tried too. So was the next higher, if the free guest and the empty sheet have that much, if moments were opposed, or if the gap for turning a spin was under 1.2 eV. Where a low-lying state had two or more unpaired electrons on separate atoms, one start with those opposed was tried as well. The values of HSE06+D3(BJ), rev-vdW-DF2, RPBE+D3(0) are single points at those structures, from r²SCAN+rVV10's lowest spin state and any of another total within 0.4 eV, and not their own minima or saddles. D3 is added by the library dftd3, with no three-body term. The periodic cell is neutral, with one guest, and the sheet free-standing, with no substrate or field. Spin is collinear, with no spin–orbit coupling. Energies are static, with no zero-point or thermal terms, except where they say so.", "search": "The learned potential PET-MAD-S 1.6 proposed the structures: it dropped the atom on up to ten spots of each face (or of one, where they're alike) and put it at 16 random places in the sheet, all within 3.1 Å of the defect's middle, and relaxed 1 way through, of which 1 had its minima relaxed in DFT. The minima and tops given here were then relaxed in r²SCAN+rVV10, with every atom free and the cell fixed, by our own optimiser. A hop's images were roughly relaxed across it, each with a spring to its proposed place, and its saddle was then converged with no spring. A saddle's order was tested only in the guest's own vibrations. The atom was also dropped into the widest channel in r²SCAN+rVV10 itself, and straight over the potential's best landing if that lay within the sheet and no other drop had reached it. The path is the lowest over all those hops, which may be joined through copies by symmetry. Hops that looked far lower than the highest weren't climbed. No path was tried on which the atom stays behind in place of one of the sheet's, or carries one away, so a lower route may exist.", "lab_check": "This kind missed its only measured barrier: r²SCAN+rVV10 gives 4.2 eV for H through flat graphene, four times the 1.0 eV that one lab infers for it (Sun et al., arXiv:1912.09220), perhaps of another process. H's binding to graphene is within 3% of a value inferred from its lifetime on graphite, and Si's bond in graphene's vacancy within 4% of its imaged length. Six of seven observed sites or moments are right. The exception is H on h-BN, which is seen on B in a thin film, and here rests unbonded. Nothing is checked for the chalcogenides, or for a barrier at a defect.", "known_errors": "The search can miss a lower path or minimum. Two random cases that were searched again, harder and from another seed, gave the same within 1 meV, which is too few to say how often. The cell's size is still untested for atoms. The other functionals are at the main one's lattice constant, so part of their spread is strain. In graphene and h-BN, RPBE gains about 0.8 eV for each Å by which the sheet's bonds lengthen in all, which can be most of a low barrier, and rev-vdW-DF2 a third of that. ", "definitions": "A minimum counts if the guest has pulled none of the sheet's atoms from its place and lies within 3.9 Å of the defect's axis, or else only where no other was found. A landing is the lowest such one that an atom dropped from that side relaxed into, which can lie within the sheet, or any lower one on the paths at over 0.5 Å from the middle on that side, if the way from there has the same top. A barrier is the path's top over that landing, so it leaves out the energy to get away again afterwards. The binding energy is the free atom's and the empty sheet's, less that of the deepest minimum that counts, which needn't lie on the path. A height is over the sheet's middle plane, as that lies about the atom. ", "empty_sheet": {"cell": "B33N35", "lattice_constant_A": 2.498, "faces_are_alike": true, "widest_straight_channel_radius_to_the_nuclei_A": 2.3, "buckling_A": 0.0, "cell_moment_muB": 0, "gap_between_the_cells_levels_at_Γ_eV": {"r²SCAN+rVV10": 2.36, "HSE06+D3(BJ)": 3.55}, "about": "It was relaxed from the lowest form that an earlier search, in our DFT code, had found from starts near the plain cut. One whose atoms have hopped to other sites could be lower.", "largest_move_as_the_opening_relaxed_A": 0.48}, "free_atom_moment_muB": {"r²SCAN+rVV10": 2.0, "HSE06+D3(BJ)": 2.0, "rev-vdW-DF2": 2.0, "RPBE+D3(0)": 2.0}, "outcome": "From above the atom relaxes as far as it does from below, so no barrier was found on the way in. What holds it back is the depth of its minimum. In r²SCAN+rVV10 the opening holds the atom 8.5 eV more tightly than the perfect sheet's face does, so getting away costs more than passing.", "energies": {"barrier_from_above_eV": {"r²SCAN+rVV10": 0.0}, "binding_energy_eV": {"r²SCAN+rVV10": 9.29, "HSE06+D3(BJ)": 9.41, "rev-vdW-DF2": 7.83, "RPBE+D3(0)": 7.24}, "deepest_minimum_over_an_adatom_on_the_perfect_sheet_eV": {"r²SCAN+rVV10": -8.55, "HSE06+D3(BJ)": -8.63, "rev-vdW-DF2": -7.06, "RPBE+D3(0)": -6.58}}, "agreement": {"binding_energy": "The 4 functionals span 2.17 eV (23% of r²SCAN+rVV10's value), and agree on the sign."}, "landing_from_above": {"height_A": 0.0, "nearest_neighbours_A": {"N": [1.71, 1.71]}, "moment_in_the_guest's_paw_sphere_muB": 0.0, "guest_bader_charge_e": 1.85, "largest_move_of_a_sheet_atom_A": 0.56, "sheet_bonds_opened": ["N–N from 1.76 to 2.68 Å"], "cell_moment_muB": 0, "largest_opposed_moments_in_the_atoms'_spheres_muB": {"r²SCAN+rVV10": [0.6, -0.6], "HSE06+D3(BJ)": [0.61, -0.61], "rev-vdW-DF2": [0.52, -0.52], "RPBE+D3(0)": [0.53, -0.52]}, "gap_between_the_cells_levels_at_Γ_eV": {"r²SCAN+rVV10": 1.3, "HSE06+D3(BJ)": 2.19}}, "held_in_the_widest_channel": {"about": "In r²SCAN+rVV10 on the quicker settings, with the atom held at the height at which that is narrowest, and all else roughly relaxed on a spring. It needn't be a minimum or a saddle.", "over_the_free_atom_eV": -5.24}, "structures": {"about": "Cartesian positions in Å, from r²SCAN+rVV10, of the guest and then of 24 of the sheet's atoms about its way.", "cell": [[14.99, 0.0, 0.0], [-7.495, 12.982, 0.0], [0.0, 0.0, 14.0]], "empty": ["B -2.51 2.80 0.00", "N -1.39 1.83 0.00", "N -2.48 4.26 0.00", "B 1.17 -3.57 0.00", "N 0.88 -2.12 0.00", "N 2.28 0.29 0.00", "B 0.00 2.40 0.00", "N 1.39 1.83 0.00", "N 0.00 4.06 0.00", "B 2.08 -1.20 0.00", "N 3.52 -2.03 0.00", "B 3.68 0.77 0.00", "B 2.51 2.80 0.00", "N 3.78 2.18 0.00", "N -4.93 0.02 0.00", "B -4.87 -1.41 0.00", "N -3.52 -2.03 0.00", "B -3.67 0.77 0.00", "N -2.28 0.29 0.00", "N -3.78 2.18 0.00", "B -1.17 -3.57 0.00", "N 0.00 -4.37 0.00", "B -2.08 -1.20 0.00", "N -0.88 -2.12 0.00"], "landing_from_above": ["Si -0.92 0.53 0.00", "B -2.50 2.89 -0.02", "N -1.23 2.21 -0.02", "N -2.50 4.33 -0.04", "B 1.23 -3.62 -0.15", "N 1.33 -2.22 -0.30", "N 2.60 -0.04 0.31", "B 0.01 2.93 -0.02", "N 1.24 2.24 -0.03", "N 0.01 4.36 -0.03", "B 2.44 -1.41 0.00", "N 3.73 -2.16 0.00", "B 3.76 0.74 0.15", "B 2.51 2.86 0.03", "N 3.76 2.17 0.08", "N -5.00 0.00 0.04", "B -5.01 -1.45 0.04", "N -3.77 -2.19 0.04", "B -3.75 0.72 0.02", "N -2.52 -0.04 0.02", "N -3.74 2.16 0.00", "B -1.23 -3.60 -0.02", "N 0.00 -4.34 -0.08", "B -2.53 -1.47 0.03", "N -1.32 -2.20 0.06"]}, "run_times": ["r²SCAN+rVV10 relaxations of the perfect sheet's unit in VASP, at eight lattice constants (2 atoms): 412 s on 8 vCPUs (AMD EPYC).", "r²SCAN+rVV10 relaxation in VASP, with any trials of other spin states, 9 runs (68 to 69 atoms): 236 to 17,179 s each on 16 vCPUs (AMD EPYC).", "a search for resting places and paths, by the learned potential PET-MAD-S 1.6 (69 atoms): 118 s on 8 vCPUs (Intel Xeon).", "r²SCAN+rVV10 relaxation of one image across its path, in VASP (69 atoms): 5,839 s on 16 vCPUs (AMD EPYC).", "single points in VASP, with any trials of other spin states, by r²SCAN+rVV10, rev-vdW-DF2, RPBE+D3(0), 2 runs (68 to 69 atoms): 485 to 2,224 s each on 16 vCPUs (AMD EPYC).", "single points in VASP, with any trials of other spin states, by r²SCAN+rVV10, HSE06+D3(BJ), 2 runs (68 to 69 atoms): 262 to 1,627 s each on 32 vCPUs (AMD EPYC, Intel Xeon).", "single points in VASP, with any trials of other spin states, by r²SCAN+rVV10, rev-vdW-DF2, RPBE+D3(0) (1 atoms): 586 s on 8 vCPUs (AMD EPYC).", "single points in VASP, with any trials of other spin states, by r²SCAN+rVV10, HSE06+D3(BJ) (1 atoms): 366 s on 8 vCPUs (AMD EPYC).", "single points in VASP, with any trials of other spin states, by r²SCAN+rVV10 (1 atoms): 328 s on 8 vCPUs (AMD EPYC)."]}